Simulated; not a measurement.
{"material": "amorphous Co₆₆Hf₁₆Nb₁₁Ta₇", "nominal_atomic_percent": {"Co": 66.0, "Hf": 16.0, "Nb": 11.0, "Ta": 7.0}, "how_its_cells_were_made": "The learned potential PET-OMat-S 1.0 cooled 4 melts of about 100 atoms (starting temperature 1800 to 2200 K) at 14 to 49 K/ps, with its pressure corrected to DFT's, to 45% of their starting temperature, and then to 300 K in a few ps. VASP, in r²SCAN at one k-point, with collinear spin from a ferromagnetic start, then relaxed each glass's atoms and volume at 0 K. So fast a quench leaves more disorder than a real glass has, and the composition may really crystallise or unmix.", "cell": "Number 3 of 4. One cell's values scatter about the glass's.", "atoms_in_the_cell": {"Co": 66, "Hf": 16, "Nb": 11, "Ta": 7}, "structure": {"method": "A learned potential's quench, relaxed in r²SCAN by VASP.", "cubic_cell_side_angstrom": 11.088, "positions_angstrom": {"Co": [[2.79, 1.24, 1.05], [6.15, 4.92, 11.05], [3.92, 1.86, 4.95], [8.62, 6.33, 2.83], [1.5, 0.94, 4.63], [8.95, 8.13, 6.85], [5.14, 8.9, 1.78], [10.69, 4.34, 9.8], [6.48, 10.99, 2.17], [2.63, 9.46, 1.09], [0.61, 6.55, 9.03], [4.62, 10.48, 5.85], [2.75, 9.84, 7.65], [1.18, 5.54, 5.89], [0.76, 1.0, 2.41], [7.14, 4.63, 2.07], [7.44, 8.73, 2.45], [0.57, 10.48, 6.21], [5.91, 9.51, 4.15], [8.39, 4.34, 4.16], [10.35, 7.86, 2.88], [1.59, 7.34, 2.14], [1.29, 7.56, 4.47], [10.42, 1.89, 9.74], [8.23, 8.22, 4.49], [9.6, 4.22, 1.99], [3.28, 7.51, 9.01], [10.09, 6.69, 5.15], [6.36, 8.32, 6.05], [8.28, 6.25, 10.36], [4.87, 0.14, 0.57], [1.96, 7.15, 10.96], [8.02, 10.7, 3.88], [4.94, 1.9, 2.48], [2.51, 9.76, 5.26], [9.57, 10.5, 10.37], [2.07, 4.9, 10.03], [0.71, 0.34, 8.61], [9.03, 7.98, 0.81], [7.69, 9.62, 8.49], [3.53, 3.0, 8.51], [0.2, 8.82, 0.69], [1.43, 3.27, 5.28], [8.19, 1.97, 5.36], [2.61, 5.77, 7.7], [7.61, 4.53, 9.06], [5.88, 0.34, 9.51], [5.98, 2.73, 9.52], [5.48, 5.69, 6.11], [6.24, 2.63, 0.85], [1.63, 2.33, 9.85], [6.92, 6.85, 1.1], [4.82, 4.5, 2.2], [5.6, 7.34, 10.13], [10.06, 4.17, 5.79], [9.46, 3.28, 8.02], [10.04, 10.14, 7.82], [7.66, 0.89, 0.12], [7.83, 6.14, 5.62], [2.17, 5.08, 1.54], [3.47, 8.23, 3.36], [9.8, 1.62, 1.08], [4.11, 9.22, 10.43], [10.16, 0.27, 4.4], [6.03, 0.86, 4.44], [10.23, 9.13, 4.96]], "Hf": [[8.55, 3.45, 10.99], [7.01, 9.4, 10.9], [3.8, 3.31, 0.15], [7.8, 10.52, 6.21], [4.81, 5.14, 8.91], [4.14, 6.65, 0.96], [9.44, 10.37, 1.92], [3.16, 5.62, 3.88], [7.01, 7.02, 8.12], [5.97, 6.8, 3.68], [10.57, 2.61, 3.69], [3.72, 10.9, 3.14], [0.71, 7.99, 6.96], [7.2, 3.87, 6.8], [8.18, 1.18, 8.62], [3.83, 7.66, 6.1]], "Nb": [[1.02, 9.75, 3.19], [3.68, 3.95, 6.33], [7.85, 2.07, 2.75], [2.46, 1.15, 6.9], [5.37, 1.47, 7.18], [0.21, 5.37, 3.35], [10.78, 6.15, 0.46], [3.35, 0.55, 9.63], [5.18, 9.55, 8.16], [0.76, 0.2, 0.22], [2.61, 2.83, 3.01]], "Ta": [[5.74, 3.6, 4.29], [0.63, 3.29, 0.84], [0.99, 3.76, 7.84], [9.73, 5.78, 7.71], [9.66, 8.14, 9.4], [10.53, 1.6, 6.55], [1.35, 9.17, 9.59]]}}, "density": {"method": "The volume that VASP's r²SCAN gave after the learned potential's quench.", "known_error": "Against 31 measured amorphous metals it was 3% high on average, and its root-mean-square error in a change was 9%.", "g_per_cm3": 11.0}}